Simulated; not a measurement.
{"formula": "NiCu5", "space_group": "C2/m", "property": "Bader charges", "method": {"name": "r²SCAN, with Bader's analysis of the density", "program": "our DFT code", "known_error": "In our tests on over 100 crystals, our DFT code's and VASP's mean charges of an element differed by 0.01 e in the median, and by about 0.3 e at most, in perchlorates, where our DFT code's match a calculation with all the electrons."}, "notes": ["A Bader charge is not an oxidation state: in a salt it's usually smaller, and in an alloy it also counts how the atoms share the space.", "Our own script averages the atoms' charges, and gives any maximum of the density on a bond between two like atoms of a non-metal or metalloid to those atoms.", "Electrons between the atoms, as in an electride, count as an atom's unless the density has a maximum there."], "values": {"mean_charges_e": {"Ni": -0.09, "Cu": 0.02}, "mean_basin_volumes_Å3": {"Ni": 11.5, "Cu": 11.2}}, "structure": {"cell": {"a": 4.343, "b": 7.549, "c": 4.348, "beta": 109.14}, "sites": [["Ni", "2a", 0, 0, 0], ["Cu", "2d", 0, 0.5, 0.5], ["Cu", "4g", 0, 0.3331, 0], ["Cu", "4h", 0, 0.1653, 0.5]], "relaxed_in": "r²SCAN", "starting_structure": "a calculated one from the Alexandria database"}, "ground_state": {"method": "r²SCAN", "program": "our DFT code", "energy_above_hull_meV_per_atom": 17, "magnetic_order": "none"}, "run_times": {"this_property": ["Our DFT code, r²SCAN single point with Bader charges (6 atoms, 1,440 k-points): 44 s on 4 vCPUs (AMD EPYC)."]}}